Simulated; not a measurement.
{"material": "amorphous SiO₂/largely crystalline HfO₂ with an oxide layer of 50% Pa and 50% Ti, at 3.6×10¹⁴ cations/cm²", "family": "thinner and thicker dipole layers between amorphous silica and largely crystalline hafnia", "design": {"dopant": "Pa", "codopant": "Ti", "share": 50, "cations": 4}, "added_cations_1e14_per_cm2": {"Pa": 1.81, "Ti": 1.81}, "method": "Learned potentials made this structure. NEP89 quenched the two films, and PET-MAD relaxed them, and then, with every mass set to 25 u, melted the middle of the stack at 5000 K, held it at 3200 K for 4.5 ps, cooled it to 1400 K in 9 ps and then to 100 K, and relaxed it. r²SCAN at 500 eV (PAW, Γ point, dipole correction) then relaxed it for up to 12 steps, towards 0.12 eV/Å. Atoms tagged 0 stayed where the potentials put them, and those tagged 2 moved as one body. The undoped stacks' and crystalline oxides' values were calculated beforehand in the DFT code, with the same PAW files. A threshold shift is the vacuum step of a blank, which is the same stack with a layer of HfO₂, less this stack's. The blank's layer has as many cations as this one. What HSE06 adds to the blank is taken from a blank with eight. No cell was tested for whether bonds still join the silica to the hafnia.", "check_against_measurements": "At this dose the method failed its check. With La, Al and Y, mean shifts from the blank were 0.165 V off, where predicting no shift gives 0.166, though the three came out in the measured order. From the stack with no layer, which wasn't the check's zero, they were 0.05 V off. The measured values were interpolated or scaled from other doses, and the other elements and quantities are unchecked at this one. No measured shift was compared for Pa. Measured with Ti alone, in other stacks: about +0.25 V for 1 nm of its oxide (Maeng et al., Applied Physics Letters 96, 082905, 2010).", "limits": "There is no silicon channel, gate metal or fixed charge, and the layer was put at the interface by hand. The potentials have no explicit long-range electrostatics. PET-MAD's energies favour large dipoles more than r²SCAN's do, so it probably exaggerates differences between layers. The slab's free faces can set its gap. The melt's height is fixed by an assumed volume for each oxide, which the added thickness mostly repeats.", "note": "This is one small glass. Its step scatters from glass to glass by 0.6 to 1.2 V, depending on the layer, so only the mean of many is a prediction. A state's shares are as the DFT code divides it among the atoms, and another division would give other shares.", "zero_of_the_shifts": "The blank only adds HfO₂ to HfO₂, which should shift nothing, yet its vacuum step lies 0.21 ± 0.05 V from that of the stack with no layer, for an unknown cause. So the zero of these shifts is unsure by about that much, and those from the blank were mostly more negative than the measured ones. This layer's mean shift is negative from the blank and positive from the stack with no layer, so the calculation doesn't show which way it moves a threshold.", "threshold_shift_of_all_cells_V": {"mean": -0.113, "standard_error": 0.058, "cells": 128, "mean_from_the_stack_with_no_layer": 0.1}, "r2SCAN": {"vacuum_step_hafnia_less_silica_eV": -1.124, "slab_gap_eV": 3.286, "highest_filled_state_shares": {"Si": 0.0, "O": 0.94, "Hf": 0.05, "Pa": 0.01, "Ti": 0.0}, "lowest_empty_state_shares": {"Si": 0.0, "O": 0.13, "Hf": 0.03, "Pa": 0.57, "Ti": 0.27}, "threshold_shift_V": -0.815, "largest_force_left_eV_per_angstrom": 0.11, "dopants": {"Pa": {"effective_coordination_number": 4.9, "oxygen_bond_angstrom": 2.156, "share_of_its_oxygens_on_Si": 0.5, "share_of_its_oxygens_on_Hf": 0.67}, "Ti": {"effective_coordination_number": 4.15, "oxygen_bond_angstrom": 1.848, "share_of_its_oxygens_on_Si": 0.22, "share_of_its_oxygens_on_Hf": 0.89}}, "Si_O_Si_bridges": 43, "oxygens_on_one_Si": 10, "O_O_bonds": 0}, "structure_from_the_learned_potentials": {"cell_angstrom": [10.5, 10.5, 28.0], "elements": "Si O O Si O O O O O O O O O O Si O O O O Si O Si O Si O O O Si O O Si O Si Si O O O O O Si O O Si Si Si Si Si O O O O O O Si Si O O O Si Si Si Si O O O O O O Si Si O O O O O Hf O O Hf Hf O O O Hf Hf O Hf O Hf O O Hf O O O O O O O O O O Hf Hf O Hf O Hf Hf Hf O O Hf O O O O O O O O Hf O O O O O O Hf O O Hf O Hf Hf O Hf O Hf Hf Hf O O O O Pa Ti O Ti O O O Pa O O O O", "tags": "0110000011001011011111110101001001100110111010111110011011000011000001101222211212122212221112222212212111211111211122111211212112221111222121221111111111111", "positions_angstrom": [[5.218, 5.362, 7.962], [2.986, 6.154, 10.222], [8.451, 3.381, 9.801], [4.324, 3.213, 6.073], [1.137, 1.319, 5.889], [6.629, 0.207, 6.091], [0.399, 10.289, 8.043], [4.559, 6.758, 7.403], [4.299, 4.136, 11.327], [8.602, 10.248, 17.109], [2.836, 3.386, 5.431], [2.194, 7.564, 6.619], [0.956, 8.459, 9.91], [7.838, 1.337, 8.208], [1.494, 2.072, 9.124], [0.82, 6.094, 9.306], [4.456, 1.588, 6.202], [8.936, 9.088, 9.538], [5.394, 7.912, 14.799], [9.924, 9.659, 13.399], [5.437, 5.564, 9.52], [3.83, 10.318, 9.151], [2.589, 0.848, 8.995], [2.24, 9.203, 12.698], [0.028, 6.51, 5.47], [8.906, 9.289, 12.2], [10.154, 7.907, 7.624], [1.67, 7.086, 10.606], [5.563, 3.87, 5.197], [4.366, 4.037, 7.495], [0.134, 5.422, 12.786], [4.326, 9.26, 6.25], [7.028, 4.199, 5.899], [9.846, 5.924, 8.89], [10.077, 6.184, 14.118], [3.38, 8.829, 8.615], [7.637, 2.713, 6.107], [4.301, 10.366, 10.687], [6.899, 4.428, 11.56], [1.472, 2.885, 6.167], [5.042, 6.601, 11.951], [6.789, 9.934, 10.72], [5.666, 0.414, 11.354], [0.607, 7.782, 6.3], [4.407, 5.68, 10.789], [0.201, 0.11, 6.421], [8.375, 9.918, 10.819], [8.659, 5.897, 9.956], [7.625, 1.446, 15.127], [10.158, 0.775, 13.49], [5.883, 2.0, 10.984], [1.792, 2.91, 7.759], [9.182, 0.542, 6.11], [8.341, 4.553, 10.898], [8.867, 1.896, 9.357], [9.522, 5.233, 7.52], [8.9, 0.946, 10.676], [9.452, 4.525, 12.061], [10.381, 8.952, 8.856], [7.81, 1.194, 6.607], [5.103, 0.162, 6.643], [3.623, 8.076, 7.189], [1.57, 2.602, 10.65], [10.373, 1.989, 8.845], [5.194, 0.178, 8.251], [0.514, 9.245, 5.586], [6.644, 5.122, 7.194], [0.252, 3.848, 5.694], [9.777, 5.136, 5.933], [5.658, 3.396, 11.812], [9.454, 9.378, 14.918], [8.309, 4.967, 5.211], [2.523, 2.163, 14.499], [5.355, 8.486, 20.978], [5.357, 5.767, 20.794], [1.859, 7.022, 22.376], [1.858, 5.768, 20.794], [2.167, 0.276, 12.36], [0.218, 3.772, 16.627], [5.353, 1.766, 22.367], [6.725, 1.684, 18.344], [3.604, 0.473, 22.732], [1.918, 8.606, 16.056], [7.104, 9.604, 21.264], [0.106, 4.359, 21.282], [1.853, 3.241, 20.985], [3.973, 8.974, 15.869], [7.102, 2.913, 22.802], [8.852, 1.766, 22.37], [8.855, 3.244, 20.989], [10.302, 2.854, 14.976], [3.378, 5.155, 16.429], [4.477, 3.306, 16.194], [7.104, 8.168, 22.798], [1.849, 0.518, 20.781], [8.859, 5.772, 20.8], [8.852, 0.519, 20.781], [1.857, 8.488, 20.978], [4.236, 4.999, 18.503], [0.103, 2.913, 22.803], [5.354, 0.515, 20.78], [4.406, 0.525, 15.431], [3.605, 4.356, 21.274], [5.816, 1.533, 14.463], [10.454, 10.276, 19.108], [4.71, 7.046, 18.977], [3.607, 8.17, 22.797], [3.03, 1.756, 16.478], [5.634, 3.442, 18.009], [9.502, 1.033, 15.54], [3.923, 8.974, 19.229], [2.084, 3.438, 17.176], [5.356, 7.02, 22.377], [5.74, 0.293, 12.949], [9.53, 2.299, 17.501], [4.179, 1.97, 18.358], [7.102, 0.472, 22.737], [3.609, 5.725, 22.749], [3.334, 8.833, 13.86], [7.06, 4.409, 19.188], [6.625, 4.642, 16.688], [3.606, 9.604, 21.26], [5.744, 9.476, 17.034], [1.42, 5.606, 16.165], [7.106, 5.725, 22.754], [3.266, 10.389, 17.455], [8.856, 8.491, 20.986], [0.183, 8.013, 17.757], [8.698, 0.913, 18.719], [5.356, 3.24, 20.983], [0.113, 5.726, 22.757], [1.852, 1.766, 22.369], [7.155, 9.806, 19.162], [5.139, 0.247, 18.618], [7.758, 5.702, 17.779], [9.615, 5.298, 17.269], [0.107, 9.606, 21.262], [0.101, 0.471, 22.738], [8.858, 7.023, 22.382], [1.344, 9.726, 17.746], [7.105, 4.358, 21.279], [3.975, 7.12, 17.103], [3.603, 2.914, 22.798], [0.11, 8.169, 22.796], [0.773, 8.799, 13.269], [10.489, 7.286, 15.905], [4.374, 7.17, 13.575], [2.638, 8.086, 11.617], [7.382, 8.853, 17.474], [0.66, 6.511, 11.753], [6.594, 7.279, 18.546], [5.543, 3.119, 13.377], [1.426, 2.256, 12.822], [0.994, 0.745, 16.521], [3.689, 5.852, 14.566], [1.291, 4.35, 13.124], [8.2, 7.45, 16.606]]}, "structure_after_r2SCAN": {"cell_angstrom": [10.5, 10.5, 28.0], "elements": "Si O O Si O O O O O O O O O O Si O O O O Si O Si O Si O O O Si O O Si O Si Si O O O O O Si O O Si Si Si Si Si O O O O O O Si Si O O O Si Si Si Si O O O O O O Si Si O O O O O Hf O O Hf Hf O O O Hf Hf O Hf O Hf O O Hf O O O O O O O O O O Hf Hf O Hf O Hf Hf Hf O O Hf O O O O O O O O Hf O O O O O O Hf O O Hf O Hf Hf O Hf O Hf Hf Hf O O O O Pa Ti O Ti O O O Pa O O O O", "tags": "0110000011001011011111110101001001100110111010111110011011000011000001101222211212122212221112222212212111211111211122111211212112221111222121221111111111111", "positions_angstrom": [[5.218, 5.362, 7.962], [2.972, 6.134, 10.202], [8.439, 3.382, 9.777], [4.324, 3.213, 6.073], [1.137, 1.319, 5.889], [6.629, 0.207, 6.091], [0.399, 10.289, 8.043], [4.559, 6.758, 7.403], [4.284, 4.092, 11.274], [8.401, 10.139, 17.105], [2.836, 3.386, 5.431], [2.194, 7.564, 6.619], [0.921, 8.421, 9.918], [7.838, 1.337, 8.208], [1.492, 2.06, 9.125], [0.783, 6.062, 9.333], [4.456, 1.588, 6.202], [8.923, 9.115, 9.522], [5.308, 7.749, 14.883], [9.873, 9.543, 13.432], [5.432, 5.567, 9.52], [3.837, 10.318, 9.15], [2.598, 0.85, 8.979], [2.194, 9.105, 12.73], [0.028, 6.51, 5.47], [8.922, 9.22, 12.173], [10.154, 7.907, 7.624], [1.647, 7.044, 10.599], [5.563, 3.87, 5.197], [4.366, 4.037, 7.495], [0.094, 5.355, 12.785], [4.326, 9.26, 6.25], [7.028, 4.199, 5.899], [9.813, 5.933, 8.888], [10.008, 6.095, 14.12], [3.38, 8.829, 8.615], [7.637, 2.713, 6.107], [4.287, 10.352, 10.693], [6.867, 4.413, 11.542], [1.472, 2.885, 6.167], [5.001, 6.539, 11.972], [6.77, 9.921, 10.839], [5.621, 0.412, 11.421], [0.607, 7.782, 6.3], [4.385, 5.644, 10.774], [0.201, 0.11, 6.421], [8.359, 9.907, 10.829], [8.613, 5.907, 9.939], [7.45, 1.381, 15.162], [10.081, 0.662, 13.543], [5.884, 1.975, 10.998], [1.792, 2.91, 7.759], [9.182, 0.542, 6.11], [8.296, 4.552, 10.866], [8.858, 1.891, 9.358], [9.522, 5.233, 7.52], [8.876, 0.944, 10.685], [9.412, 4.502, 12.024], [10.381, 8.952, 8.856], [7.81, 1.194, 6.607], [5.103, 0.162, 6.643], [3.623, 8.076, 7.189], [1.544, 2.517, 10.689], [10.368, 1.989, 8.849], [5.194, 0.178, 8.251], [0.514, 9.245, 5.586], [6.644, 5.122, 7.194], [0.252, 3.848, 5.694], [9.777, 5.136, 5.933], [5.638, 3.373, 11.808], [9.345, 9.249, 14.929], [8.309, 4.967, 5.211], [2.406, 2.074, 14.494], [5.126, 8.317, 20.987], [5.127, 5.598, 20.803], [1.63, 6.852, 22.385], [1.628, 5.599, 20.803], [2.117, 0.192, 12.438], [0.07, 3.629, 16.653], [5.124, 1.597, 22.376], [6.546, 1.533, 18.378], [3.374, 0.304, 22.741], [1.76, 8.471, 16.099], [6.875, 9.434, 21.273], [-0.124, 4.19, 21.291], [1.624, 3.072, 20.994], [3.827, 8.845, 15.881], [6.873, 2.744, 22.81], [8.623, 1.597, 22.379], [8.626, 3.075, 20.998], [10.163, 2.719, 15.013], [3.23, 5.006, 16.406], [4.41, 3.06, 16.135], [6.875, 7.998, 22.807], [1.62, 0.348, 20.79], [8.63, 5.603, 20.809], [8.623, 0.35, 20.79], [1.628, 8.319, 20.987], [4.061, 4.819, 18.48], [-0.126, 2.743, 22.812], [5.124, 0.346, 20.789], [4.235, 0.376, 15.418], [3.376, 4.187, 21.283], [5.611, 1.596, 14.567], [10.254, 10.121, 19.117], [4.503, 6.874, 18.976], [3.378, 8.0, 22.806], [2.865, 1.575, 16.476], [5.477, 3.291, 18.014], [9.316, 0.898, 15.566], [3.654, 8.779, 19.236], [1.968, 3.296, 17.126], [5.127, 6.85, 22.386], [5.564, 0.354, 13.017], [9.395, 2.175, 17.566], [4.01, 1.833, 18.355], [6.873, 0.302, 22.746], [3.379, 5.555, 22.758], [3.265, 8.656, 13.888], [6.881, 4.263, 19.19], [6.43, 4.554, 16.695], [3.377, 9.435, 21.269], [5.568, 9.352, 17.055], [1.294, 5.489, 16.192], [6.877, 5.556, 22.763], [3.123, 10.241, 17.475], [8.627, 8.321, 20.995], [0.012, 7.876, 17.784], [8.532, 0.763, 18.739], [5.126, 3.071, 20.992], [-0.116, 5.556, 22.766], [1.623, 1.597, 22.378], [6.964, 9.641, 19.174], [4.96, 0.105, 18.635], [7.58, 5.575, 17.787], [9.44, 5.18, 17.2], [-0.122, 9.437, 21.271], [-0.129, 0.302, 22.746], [8.629, 6.854, 22.391], [1.21, 9.564, 17.809], [6.876, 4.189, 21.288], [3.807, 6.949, 17.099], [3.374, 2.744, 22.807], [-0.119, 8.0, 22.805], [0.733, 8.7, 13.324], [10.357, 7.145, 15.941], [4.343, 7.008, 13.627], [2.595, 8.067, 11.588], [7.207, 8.715, 17.485], [0.692, 6.438, 11.787], [6.382, 7.122, 18.545], [5.513, 3.135, 13.377], [1.288, 2.144, 12.856], [0.84, 0.583, 16.574], [3.59, 5.675, 14.556], [1.195, 4.226, 13.142], [8.057, 7.333, 16.65]]}, "run_times": ["melt and quench of 2 cells with the learned potential PET-MAD, 64 runs (157 atoms): 2,881 to 5,072 s each on 4 vCPUs (AMD EPYC, Intel Xeon).", "r²SCAN relaxation, 128 runs (157 atoms): 194 to 1,286 s each on 16 vCPUs (AMD EPYC, Intel Xeon).", "HSE06 single point, 4 runs (157 atoms): 409 to 692 s each on 16 vCPUs (AMD EPYC)."]}